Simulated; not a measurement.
{"formula": "Zr2CO", "space_group": "R-3m", "property": "surface energy and work function", "of": {"face": "(1 0 -1 1)", "termination": "half a plane of O, with Zr at 0.68 Å beneath it as cut"}, "method": {"name": "r²SCAN on a slab", "program": "dft", "known_error": "In our r²SCAN tests, work functions were 0.2 eV too low on average and up to 0.7 (37 faces of 16 crystals), and five elements' mean surface energies within 21% of measurement; compounds' are untested."}, "notes": ["The surface stress is rough: in our test on one face of a metal, it went from 0.8 to 1.9 N/m with the mesh and the thickness.", "The cut leaves half of one plane on each side, and a face that ends in a whole plane can have very different values.", "The cut breaks 16.6 Zr–O (2.40 Å) and 11.1 Zr–C (2.27 Å) bonds per nm², for the two new faces together.", "The slab is bare and stoichiometric. A learned potential (PET-OMat) chose its cut and starting positions, from which r²SCAN relaxed it. A reconstruction may have been missed, and no other thickness was tried."], "caution": "The crystal's structure or ground state is in some doubt; see the notes after the results.", "structure": {"cell": {"a": 3.281, "c": 16.289}, "sites": [["Zr", "6c", 0, 0, 0.2568], ["C", "3a", 0, 0, 0], ["O", "3b", 0, 0, 0.5]], "relaxed_in": "r²SCAN", "starting_structure": "a guess, made by putting other elements into another crystal's structure, and relaxing or resizing it with learned potentials", "slab": {"atoms": 48, "thickness_A": 16.8, "surface_cell": {"a": 5.75, "b": 6.56, "gamma": 73.4}}}, "values": {"surface_energy_J_per_m2": 2.05, "work_function_eV": 3.05, "tensile_surface_stress_averaged_over_directions_N_per_m": 0.7, "outer_atoms_move_out_from_slab_middle_A": {"O": -0.29}}, "ground_state": {"method": "r²SCAN", "program": "dft", "energy_above_hull_meV_per_atom": 27, "magnetic_order": "none"}, "notes_on_the_results": {"notes": ["Another cut of this face gives 2.13 J/m², as the mean of its two sides.", "The remaining notes are on the crystal's structure and ground state.", "Learned potentials relaxed some other structures of this formula and put them higher, and DFT didn't calculate them, so one may still be lower."]}, "run_times": {"this_property": ["The learned potential PET-OMat, first guess at the structure, which DFT may not use (4 atoms): 10 s on 4 vCPUs (AMD EPYC).", "The learned potential PET-OMat, screening and relaxations of candidate slabs, 3 runs (at most 112 atoms): from 28 s (1 face) to 1.8 min (13 faces) on 16 vCPUs (AMD EPYC), summing to 3.0 min.", "r²SCAN relaxation in a fixed cell, 5 runs (cell with vacuum): from 9 s (12 atoms, 121 k-points, 5 steps) to 68 s (24 atoms, 121 k-points, 9 steps) on 16 vCPUs, summing to 3.1 min.", "r²SCAN single point, 4 runs: from 21 s (12 atoms, 289 k-points, cell with vacuum) to 48 s (4 atoms, 4,284 k-points) on 4 vCPUs (AMD EPYC), summing to 2.2 min.", "r²SCAN single point, 6 runs: from 25 s to 2.1 min (both of those: 24 atoms, 170 k-points, cell with vacuum) on 16 vCPUs, summing to 5.5 min.", "Together these used 3.2 vCPU-hours.", "These runs were for 5 cuts of its faces together."]}}